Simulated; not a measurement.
{"formula": "BaSrZn2F8", "space_group": "I-4", "property": "electronic permittivity and Born charges", "method": {"name": "HSE06 perturbation theory, with the ions held, on the structure from r²SCAN", "program": "dft", "known_error": "In our tests of HSE06 on 19 crystals without moments, the electronic permittivity was typically 2% from the measured one, and at worst 35% too low."}, "notes": ["The indices and the reflectance, at normal incidence, hold well below the gap and above the vibrations, and the polarisability is by Clausius and Mossotti's relation. A single permittivity is a mean over directions, and the single index and the reflectance follow from the mean electronic permittivity. The principal indices are listed lowest first, and the birefringence is their spread.", "Tensors have x along a and y in the plane of a and b, and a Born tensor is that of the atom at its site's listed position, with a row for each direction of the field. An element's sites are numbered in the structure's order.", "The structure's stability wasn't tested in HSE06.", "The remaining notes are on the crystal's structure and ground state.", "The gap of a halide in r²SCAN is typically 25 to 35% too narrow, by our tests."], "structure": {"cell": {"a": 5.549, "c": 12.07}, "sites": [["Ba", "2a", 0, 0, 0], ["Sr", "2c", 0, 0.5, 0.25], ["Zn", "2b", 0, 0, 0.5], ["Zn", "2d", 0, 0.5, 0.75], ["F", "8g", 0.1422, 0.2528, 0.4136], ["F", "8g", 0.1651, 0.751, 0.828]], "relaxed_in": "r²SCAN", "starting_structure": "a calculated one from the Alexandria database"}, "values": {"electronic_permittivity": 2.16, "refractive_index": 1.47, "principal_refractive_indices": [1.467, 1.469, 1.469], "birefringence": 0.002, "reflectance_below_the_gap": 0.036, "electronic_polarisability_Å3_per_formula_unit": 12.3, "electronic_permittivity_tensor": [[2.16, 0, 0], [0, 2.16, 0], [0, 0, 2.15]], "born_charges_e": [{"site": "Ba", "mean": 2.6, "tensor": [[2.55, 0.01, 0], [-0.01, 2.55, 0], [0, 0, 2.69]]}, {"site": "Sr", "mean": 2.46, "tensor": [[2.42, 0.02, 0], [-0.02, 2.42, 0], [0, 0, 2.55]]}, {"site": "Zn1", "mean": 2.09, "tensor": [[2.15, 0, 0], [0, 2.15, 0], [0, 0, 1.98]]}, {"site": "Zn2", "mean": 2.1, "tensor": [[2.17, -0.04, 0], [0.04, 2.17, 0], [0, 0, 1.95]]}, {"site": "F1", "mean": -1.16, "tensor": [[-1.13, -0.26, -0.05], [-0.26, -1.22, 0.23], [-0.04, 0.23, -1.12]]}, {"site": "F2", "mean": -1.15, "tensor": [[-1.08, -0.22, 0.05], [-0.23, -1.21, -0.26], [0.02, -0.29, -1.17]]}]}, "ground_state": {"method": "r²SCAN", "program": "dft", "energy_above_hull_meV_per_atom": 45, "magnetic_order": "none"}, "run_times": {"this_property": ["HSE06 single point (12 atoms, 16 k-points): 9 s on 16 vCPUs (Intel Xeon).", "HSE06 DFPT permittivity and Born charges with their ground state (12 atoms, 16 k-points, further k-points of its own for the field's response): 19 s on 16 vCPUs (AMD EPYC).", "Together these used 7.5 vCPU-minutes."]}}